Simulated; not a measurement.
{"formula": "Rb3Nb(O2)4", "space_group": "I-42m", "property": "lattice thermal conductivity", "of": {"temperature_K": 600}, "method": {"name": "the phonons' Boltzmann equation with three-phonon, four-phonon and isotope scattering, and wave-like tunnelling between branches, on forces from r²SCAN", "program": "The DFT code, phono3py 4.13 and FourPhonon 1.3, with our own scripts for the force constants", "known_error": "In our tests near 300 K, some in PBEsol, crystals that were too anharmonic for this method or had imaginary modes came out at 0.3 to 4 times the measured value."}, "notes": ["The crystal is taken as perfectly ordered, and any mixing of its elements on one kind of site, as in a solid solution, would usually lower the conductivity, and greatly if their masses differ widely.", "An element's sites are numbered in the order in which the structure lists them.", "Wavevectors q are in the reciprocal axes of the conventional cell.", "The remaining notes are on the crystal's structure and ground state.", "In a wide-gap oxide of Ti, V, Nb, Ta, Mo or W, the gap in r²SCAN is typically 0 to 15% below the measured edge of absorption, by our tests."], "caution": "Some of these results are doubtful; see the notes after them.", "values": {"conductivity_W_per_m_K": null}, "structure": {"cell": {"a": 7.1, "c": 7.961}, "sites": [["Rb", "2a", 0, 0, 0], ["Rb", "4d", 0, 0.5, 0.25], ["Nb", "2b", 0, 0, 0.5], ["O", "8i", 0.1353, 0.1353, 0.3149], ["O", "8i", 0.2045, 0.2045, 0.4795]], "relaxed_in": "r²SCAN", "starting_structure": "a calculated one from the Materials Project"}, "ground_state": {"method": "r²SCAN", "program": "dft", "energy_above_hull_meV_per_atom": 79, "magnetic_order": "none"}, "notes_on_the_results": {"notes": ["The conductivity isn't settled, since at 600 K the calculated widths of its phonons are on average 23.7% of their frequencies, counting none as over 100%, and we trust this perturbation theory only up to 8%. Without four-phonon scattering, whose calculated rates are unsure once they are so high, the mean width would be 8.7%. The fitted force constants give no imaginary phonon.", "The solution itself came to 0.65 W/(m K), as a mean over directions. That and the figures below may be far off, and count as no values. In our tests, crystals that were too anharmonic mostly came out at 0.4 to 0.9 times their measured conductivities, but CuI at 4 times. The force constants were fitted to the forces in 118 randomly displaced supercells, with Born charges found by perturbation theory with r²SCAN.", "By direction, the solution came to 0.60 W/(m K) in the plane of a and b, and 0.76 along c.", "The heat capacity is 2.31 MJ/(m³ K). In displacements as large as classical thermal motion's, the cubic forces are 29% of the harmonic ones. The strongest bonds set that figure, which says little of a loosely held atom. Over all the modes, most of which carry little heat, the phonons' widths are on average 23.7% of their frequencies, and would be 8.7% without four-phonon scattering. Four-phonon collisions make 43% of the scattering of those that carry the heat.", "Half of the heat is carried by phonons below 38 cm⁻¹, and nine tenths below 120, in a spectrum that reaches 911 and whose widest gap runs from 612 to 884. Half is carried by free paths of over 1.7 nm, in modes that hold 0.99% of the heat capacity. Half is carried by phonons that are faster than 1.8 km/s, and half by those that live longer than 0.79 ps. These medians follow whichever modes still carry the heat, so more scattering can raise them.", "By frequency, in steps of 100 cm⁻¹ from zero, the shares of the heat are 87, 5, 1, 0, 1 and 5%. By branch, counted from the lowest at each wavevector, the first 6 carry 18, 24, 20, 5, 7 and 5%, and the other 30 together 21%.", "These are the 8 modes with the largest shares of the heat on this mesh of 686 wavevectors, each with its number of equivalent wavevectors, its frequency, speed and lifetime, and their joint share: branch 3 at q = (1/7, 0, 1/7), ×8, 33 cm⁻¹, 3.8 km/s, 2.7 ps, 7.3%; branch 3 at q = (1/7, 0, 0), ×4, 29 cm⁻¹, 4.3 km/s, 1.6 ps, 3.4%; branch 2 at q = (1/7, 1/7, 1/7), ×8, 26 cm⁻¹, 2.4 km/s, 3.6 ps, 3.4%; branch 1 at q = (1/7, 0, 0), ×4, 10 cm⁻¹, 1.8 km/s, 8.3 ps, 3.1%; branch 2 at q = (1/7, 1/7, 0), ×4, 24 cm⁻¹, 2.5 km/s, 5.2 ps, 3.0%; branch 2 at q = (1/7, 0, 1/7), ×8, 20 cm⁻¹, 2.3 km/s, 2.7 ps, 2.5%; branch 2 at q = (2/7, 1/7, 1/7), ×16, 35 cm⁻¹, 2.3 km/s, 1.6 ps, 2.3%; branch 3 at q = (0, 0, 1/7), ×2, 21 cm⁻¹, 3.4 km/s, 3.9 ps, 2.2%. The modes nearest Γ also stand for the longer waves that the mesh misses, so their shares, and those of the lowest frequencies, depend on the mesh. The four-phonon rates are sampled at random, so the lifetime and share of a mode that is scattered mostly that way can be far off.", "It would be 30% higher without four-phonon scattering, the same with one isotope of each element, and the same by relaxation times, which treat every collision as resisting the flow. Tunnelling between modes gives 69% of it, or 0.45 W/(m K), which is left out of the shares of the heat above. Our own correction for the longest sound waves, which phono3py's mesh samples poorly, gives 4% of the conductivity. In grains of 100 nm, whose walls scatter every phonon, it is 0.64 W/(m K), or 98% as much. That includes 0.45 W/(m K) of tunnelling, which was calculated again with the walls' scattering added to the modes' widths. Of the heat in those grains, tunnelling aside, half is carried below 41 cm⁻¹ and nine tenths below 125, and the lowest three branches carry 60%. With tunnelling, the conductivity within such a grain is 0.59 W/(m K) along a, 0.59 along b and 0.75 along c. Tunnelling isn't calculated again for the mean values without four-phonon scattering and with one isotope of each element, but is held at 0.45 W/(m K).", "By the fitted force constants, the lowest optical mode at Γ is 42 cm⁻¹, moving the atoms mostly along c, with 74% of its kinetic energy on Rb (64% on Rb2) and 16% on O; and the lowest mode of the waves that double the cell, at the zone-boundary point q = (0, 0, 1), is 17 cm⁻¹, moving the atoms mostly along c, with 94% of its kinetic energy on Rb (94% on Rb2). Under 40 cm⁻¹ the fit can be off by tens of cm⁻¹, and can hide a weak instability. A mode can be low because its atoms are heavy, so these shares needn't show which atom is held most loosely.", "At 600 K its phonons are strongly damped. Heat then also shifts their frequencies, which is left out, and can change the value by a third or more. The widths and the four-phonon share may be too high, and the conductivity too low, since the crystal has stiff bonds, with phonons up to 911 cm⁻¹, and where such bonds swing, as in a molecular ion, this method can overstate four-phonon scattering.", "A separate calculation of its harmonic spectrum, by frozen waves, found no imaginary mode at its own wavevectors."]}, "run_times": {"this_property": ["Drawing of randomly displaced supercells: 2 s on 4 vCPUs (Intel Xeon).", "r²SCAN single point, 116 runs: from 10 s (36 atoms, 4 k-points) to 27 s (60 atoms, 4 k-points) on 4 vCPUs (AMD EPYC), summing to 35 min.", "r²SCAN single point, 6 runs: from 8 s (48 atoms, 2×2×2 k-mesh) to 12 s (60 atoms, 9 k-points) on 16 vCPUs (AMD EPYC), summing to 57 s.", "r²SCAN DFPT permittivity and Born charges with their ground state (12 atoms, 75 k-points, further k-points of its own for the field's response): 12 s on 4 vCPUs (AMD EPYC 9R45).", "phono3py and FourPhonon, phonon Boltzmann transport with three-phonon scattering and randomly sampled four-phonon processes, after a fit of force constants to given forces (12 atoms, 686 three-phonon q-points): 2.5 min on 16 vCPUs (Intel Xeon).", "Together these used 3.3 vCPU-hours."]}}